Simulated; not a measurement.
{"formula": "AcFePtO6", "space_group": "P312", "property": "magnetocrystalline anisotropy and orbital moments", "method": {"name": "r²SCAN with spin–orbit coupling, in the projected form, by second variation", "program": "dft", "known_error": "On insulators with first-row d³ or high-spin d⁵ ions in our tests, it missed the measured anisotropy by up to 0.35 meV per magnetic atom. On eight of those in the DFT code, second variation missed by up to 0.13 meV, which was half of that crystal's measured value, and gave the wrong sign for one with a tiny anisotropy. r²SCAN has no unique form for spins that can tilt. On 60 random magnets with small cells, in the DFT code but with older PAW data and coarser k-meshes, the spin–orbit part in its multicollinear form, which we trust less, differed from the projected form's by a median of 21%, and had the other sign for 6. In the projected form, second variation came within 10% of self-consistent runs for 56 of the 58 of those that had both."}, "notes": ["With so heavy an element, second variation can be a third off a self-consistent result.", "None of the insulators with first-row d³ or high-spin d⁵ ions that we set against measurement had a measured anisotropy over 0.3 meV per magnetic atom. Where the calculated one was larger, PBE and r²SCAN have differed by as much as a factor of two or three.", "The anisotropy is for 0 K, and includes the dipolar energy. We haven't tested the orbital moments against measurements.", "The remaining notes are on the crystal's structure and ground state.", "In our tests on oxides, the gap in r²SCAN with a U missed measured ones by 0.5 eV on average, and was about as often too wide as too narrow.", "With spin–orbit coupling a gap in r²SCAN+U is usually too narrow, so it needn't be nearer the real one than the gap without.", "r²SCAN+U can choose the wrong magnetic order, or give one to a crystal that really has none."], "structure": {"cell": {"a": 5.136, "c": 5.34}, "sites": [["Fe", "1a", 0, 0, 0], ["Pt", "1c", "1/3", "2/3", 0], ["Ac", "1f", "2/3", "1/3", 0.5], ["O", "6l", 0.0301, 0.3163, 0.1981]], "relaxed_in": "r²SCAN+U (U = 2.5 eV on Fe)", "starting_structure": "a calculated one from the Alexandria database"}, "values": {"anisotropy_constant_MJ_per_m3": 1.94, "anisotropy_energy_meV_per_magnetic_atom": 1.5, "easy_axis": "c", "direction_is_clear_of_the_known_error": true, "orbital_moments_μB": {"spins along c": {"Fe": 0.062, "Pt": 0.002, "O": 0.005}, "spins along [1 −1 0]": {"Fe": 0.028, "Pt": 0.011, "O": 0.004}}}, "ground_state": {"method": "r²SCAN+U", "program": "dft", "energy_above_hull_meV_per_atom": 108, "magnetic_order": "antiferromagnetic"}, "notes_on_the_results": {"notes": ["In the calculated order, spins are parallel out to 5.14 Å, and opposed in all of the Fe–Fe pairs at 5.34 Å and in all at 7.41 Å. The real crystal's pattern can be another.", "Spin–orbit coupling is added to the collinear state by second variation. In r²SCAN the spin moments within atomic spheres are Fe ±2.27, Pt ±0.05, O ±0.06 μB. This calculation leaves out the U, so its moments and gap differ from the ground state's. Without spin–orbit coupling, and on a rough k-mesh, the gap is about 0.8 eV.", "The easy axis is c. Spins at right angles to it, along [1 −1 0], cost 1.47 meV per magnetic atom more, so K = 1.94 MJ/m³, to within about 0.01 from the k-points and their smearing.", "In meV per magnetic atom, the energy along [1 −1 0] less that along c is made of +1.50 from spin–orbit coupling in second variation and −0.03 from the dipolar fields between the atoms (without a sample's shape). Half the change in each element's spin–orbit energy is Fe +0.58, Pt +0.59, Ac +0.23, O +0.03. That splits what two elements cause together equally between them, and would add up to the first part if second order were exact.", "Orbital moments are means over a site's atoms, projected on orthogonalised (Löwdin) atomic orbitals, in second variation, and positive where parallel to the atom's spin.", "The dipolar part is summed over the spin density of the run without spin–orbit coupling. It leaves out each atom's field on itself, taking an atom to be all the points that lie nearest to it.", "In its projected form, r²SCAN sees the spin density only along the direction that is being tested, so a tilt of the spins away from that direction has no exchange field.", "The finest k-mesh has 600 points, with a smearing of 0.05 eV. The directions are compared by their free energies at that smearing. The PAW data and the cutoff, of 627 eV, are the defaults of the DFT code."]}, "run_times": {"this_property": ["r²SCAN single point (18 atoms, 75 k-points, spin-polarised): 25 s on 4 vCPUs (Intel Xeon).", "NumPy and SciPy, dipolar sum over the spin density: 13 s on 4 vCPUs (Intel Xeon).", "r²SCAN single point with force-theorem magnetic anisotropy, continued from the converged state (18 atoms, 75 k-points, 600-point k-mesh for the non-self-consistent bands, spin-polarised): 4.5 min on 4 vCPUs (Intel Xeon).", "Together these used 20 vCPU-minutes."]}}